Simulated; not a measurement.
{"material": "amorphous La₀.₉Sc₀.₁O₁.₅ on Ga₂AsP", "family": "amorphous insulators on silicon, germanium and other cubic channels", "design": {"channel": "Ga2AsP", "host": "La", "guest": "Sc", "share": 0.1, "nitrogen": 0}, "what": "band alignment of amorphous La₀.₉Sc₀.₁O₁.₅ and Ga₂AsP(001), as the mean of 8 stacks", "method": "A stack is periodic, with two abrupt interfaces on Ga₂AsP(001), and has no native oxide, interlayer or hydrogen. No fixed charge is added. Both of the channel's faces end in Ga. The insulator has just enough extra anions to take the electrons of the faces' cut bonds. The channel is an unstrained, ordered cell of eight atoms, and not a random alloy. The insulator was melted and quenched between the faces by the learned potential PET-MAD, with every mass set to 25 u, under restraints that keep the channel whole, its back bonds free of anions, the anions apart and the film unpolarised. Then r²SCAN relaxed it for up to about eight steps at one k-point, with the channel's inner planes held, and lined up the two sides by the potentials at their atoms. The insulator's edges are medians over 5 cells of the glass alone, which PET-MAD quenched and r²SCAN relaxed. They are from PBE0 with 1/ε∞ of exact exchange, in one snapshot of PET-MAD's zero-point and 300 K vibrations. The channel's edges are HSE06's at r²SCAN's lattice, with the valence edge raised as spin–orbit coupling raises r²SCAN's. The code is our DFT code, but for the channel's lattice and spin–orbit shift and the glass's ε∞, which are VASP's. VASP is version 6.6.1, in our patched build r9 for the channel, and its unpatched build for the permittivity. Stacks and cells of the glass are tested by their structures, with limits of our own, and those that fail are left out of the means. A stack fails if no chain of bonds leads through its insulator, if it holds a molecule of N₂, or if it partly crystallised. A cell of the glass fails for either of the last two reasons, and also counts as partly crystallised if neighbouring cations' bond-order vectors q₆ overlap by over 0.5 on average. One with a bond between two anions is also run in r²SCAN on 2×2×2 k-points, and fails unless it has a gap of at least 0.5 eV there. Any that fail several tests are counted under only one. The method's own check against measurements was made without these tests. The optical permittivity is from r²SCAN in VASP.", "check_against_measurements": {"summary": "This method failed its check, against internal photoemission from one group on 12 channels and photoemission from seven groups on silicon. Between channels, a change in the insulator's conduction edge over the channel's valence edge was 0.68 eV off (root mean square), where 0.5 was allowed and predicting no change gives 0.70. A change of insulator was 0.69 eV off for electrons, against 0.64, and 0.87 for holes, against 0.92. Without silica, both were about twice as far off as predicting no change. Against internal photoemission, the conduction edges of insulators other than silica lay 0.5 eV too low on silicon, on average, and 0.5 eV too high on germanium. Barriers for holes were 0.7 eV too high on average, and Al₂O₃'s and HfO₂'s on silicon 0.9 to 2.3 eV too high. Nine of the alloy channels weren't compared, SiGe among them. The channel's gap, which the barrier for electrons subtracts, is unchecked, as are the density, the permittivity and the bonds.", "properties": {}}, "caveats": ["The potential feels no long-range field, and it sets where the ions near the interface end up, and so the interface's dipole. Melting eight pairs again in r²SCAN moved their mean barriers by up to 0.7 eV, and the standard errors leave that out.", "A stack has a gap if r²SCAN gives it over 0.3 eV at its one k-point. The others are averaged in, and the mean is unsound if they are the majority.", "By our own rule, a cell is partly crystallised if its cations' strongest Bragg peak is over half a perfect crystal's. Glassy ones have 0.15 to 0.4 of it, and some lie between.", "The hybrid's gaps of these glasses can miss those of real films by about 2 eV either way. Silica's is 9.9 eV against a measured 8.9 (Afanas'ev and Stesmans, 2000)."], "percent_of_stacks_with_a_gap": 87.5, "channel_gap_ev": 1.815, "values": {"electron_barrier_ev": 1.371, "hole_barrier_ev": 1.682, "insulator_gap_ev": 4.868, "density_g_cm3": 5.774, "optical_permittivity": 4.139}, "standard_errors_of_sampling": {"electron_barrier_ev": 0.171, "hole_barrier_ev": 0.143, "insulator_gap_ev": 0.112, "density_g_cm3": 0.104, "optical_permittivity": 0.056}, "standard_deviation_between_stacks_ev": 0.376, "with_the_glass_edges_from": {"r2scan": {"electron_barrier_ev": 0.845, "hole_barrier_ev": 0.85}, "hse06": {"electron_barrier_ev": 1.163, "hole_barrier_ev": 1.522}, "dielectric_dependent_pbe0_at_rest": {"electron_barrier_ev": 1.472, "hole_barrier_ev": 1.861}}, "tests_of_the_structures": {"stacks": {"calculated": 10, "passed": 8, "partly_crystallised": 2}, "cells_of_the_glass": {"calculated": 6, "passed": 5, "partly_crystallised": 1}}, "definitions": "The barrier for holes is the channel's valence edge less the insulator's, and that for electrons is the insulator's conduction edge less the channel's. By our own rule, the glass's valence edge passes over one filled level for every 20 anions, which in oxides usually puts it 0.2 to 0.7 eV under the highest, and with nitrogen can put it further. Its conduction edge passes over up to as many empty levels that are spread over fewer than ten atoms.", "run_times": ["r²SCAN and HSE06 on the channel's crystal in our DFT code (8 atoms): 49 s on 16 vCPUs (AMD EPYC).", "melt, quench and vibrations of the glass with PET-MAD, 6 runs (95 atoms): 1,626 to 1,825 s each on 4 vCPUs (AMD EPYC).", "r²SCAN relaxation of the glass in our DFT code, 6 runs (95 atoms): 167 to 710 s each on 16 vCPUs (AMD EPYC, Intel Xeon).", "levels of the glass in our DFT code, once with HSE06 and twice with dielectric-dependent PBE0, 6 runs (95 atoms): 281 to 521 s each on 16 vCPUs (AMD EPYC).", "melt and quench of the insulator on the channel with PET-MAD, 10 runs (210 atoms): 858 to 1,467 s each on 16 vCPUs (AMD EPYC).", "r²SCAN relaxation of the stack in our DFT code, 10 runs (210 atoms): 253 to 633 s each on 16 vCPUs (AMD EPYC, Intel Xeon)."]}